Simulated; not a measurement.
{"formula": "FePt", "space_group": "P4/mmm", "property": "the elastic constants, and the bulk, shear and Young's moduli, in a hybrid", "method": {"name": "small strains in a hybrid, starting from the crystal as relaxed in r²SCAN0", "program": "dft", "run_in": "r²SCAN0", "in_general": "The crystal is strained slightly along each independent direction, in the hybrid that relaxed it and its own magnetic order. Each cell's atoms are relaxed on a coarse k-mesh, and r²SCAN's change of stress on a fine one corrects for that, except in a magnetic or correlated insulator, or where a strain nearly closes r²SCAN's gap. The moduli are Hill's means at 0 K. The DFT code relaxes the crystal and each strained cell's atoms, and gives the stresses. Our own scripts combine them and fit the constants."}, "caution": "Some of these results are doubtful; see the notes after them.", "values": {"bulk_modulus_in_GPa": 184, "shear_modulus_in_GPa": 83, "Young's_modulus_in_GPa": 215}, "structure": {"cell": {"a": 2.756, "c": 3.754}, "sites": [["Fe", "1a", 0, 0, 0], ["Pt", "1d", 0.5, 0.5, 0.5]], "relaxed_in": "r²SCAN0", "starting_structure": "a measured one from the Crystallography Open Database"}, "notes_on_the_results": {"notes": ["The DFT code strained the relaxed crystal in r²SCAN0. Its largest moment is 3.59 μB. Its stresses are corrected for a coarse k-mesh by runs of r²SCAN. r²SCAN has next to no gap there, so that correction is rough. With unscreened exchange a metal's shear constants may be further off. HSE06 is poor for d metals. In a magnetic alloy or element, r²SCAN0 has several states of the d orbitals, and one of lower symmetry may lie below this one. In our tests in HSE06 one did in four of eight such metals, by 0.04 to 0.21 eV per atom.", "Elastic constants in GPa (atoms relaxed under strains of about 2%, x along a and y in the plane of a and b): C₁₁ = 373, C₁₂ = 46.7, C₁₃ = 131, C₃₃ = 296, C₄₄ = 76.8, C₆₆ = 47.0.", "A polycrystal, by Hill's mean: bulk modulus 184 GPa, shear modulus 82.5 GPa, Young's modulus 215 GPa, Poisson's ratio 0.31.", "With 845 k-points on the coarse mesh in place of 432, the bulk and shear moduli are 147 and 83.0 GPa, and single strains' stiffnesses move by up to 22%.", "Held at the hybrid's lattice and not its own, and with its atoms relaxed, r²SCAN gives a bulk modulus of 189 GPa and a shear modulus of 87.5 GPa."], "on_the_method": {"caveats": ["The DFT code strained the relaxed crystal in r²SCAN0. Its largest moment is 3.59 μB. Its stresses are corrected for a coarse k-mesh by runs of r²SCAN.", "With 845 k-points on the coarse mesh in place of 432, the bulk and shear moduli are 147 and 83.0 GPa, and single strains' stiffnesses move by up to 22%.", "r²SCAN has next to no gap there, so that correction is rough. With unscreened exchange a metal's shear constants may be further off. HSE06 is poor for d metals. In a magnetic alloy or element, r²SCAN0 has several states of the d orbitals, and one of lower symmetry may lie below this one. In our tests in HSE06 one did in four of eight such metals, by 0.04 to 0.21 eV per atom."]}}, "run_times": {"this_calculation": ["r²SCAN relaxation in a fixed cell for the elastic constants, 5 runs (4 atoms, 7,290 k-points, spin-polarised, 2 steps): 41 s to 2.4 min each on 16 vCPUs, summing to 8.3 min.", "r²SCAN0 relaxation in a fixed cell for the elastic constants, 5 runs (4 atoms, 432 k-points, spin-polarised, 2 steps): 2.5 to 11 min each on 16 vCPUs, summing to 31 min.", "r²SCAN single point for the elastic constants, 9 runs (4 atoms, spin-polarised): from 9 s (432 k-points) to 29 s (845 k-points) on 4 vCPUs (AMD EPYC), summing to 2.9 min.", "r²SCAN single point for the elastic constants, 5 runs (4 atoms, 7,290 k-points, spin-polarised): 12 to 63 s each on 16 vCPUs, summing to 3.3 min.", "r²SCAN0 single point for the elastic constants, 4 runs (4 atoms, 845 k-points, spin-polarised): 3.3 to 16 min each on 16 vCPUs, summing to 46 min.", "Together these used 24 vCPU-hours."]}}